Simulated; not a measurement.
{"subject": "A step of wet etching: the Si–B bond of SiH₂(OH)–BH₃⁻, attacked in water by HF₂⁻, with 3 further water molecules", "context": "The cluster is a free molecule that stands for one site of boron-doped silicon, with no lattice to hold it. The etchant is met in buffered and dilute HF. Clusters and etchants are crossed systematically, so this needn't be a workable etch, and one step's rate isn't a film's etch rate.", "cluster_smiles": "O[SiH2:1][BH3-:2]", "etchant_smiles": "[F-:3].F", "numbered_atoms": "1 is the centre, 2 leaves it, and 3 or an atom like it attacks. Protons on N, O, S and halogens are free to move, so the names are of the starting forms.", "total_charge": -2, "method": {"search": "A learned potential (OrbMol-v2), with a correction for the solvent that we fitted to DFT, searched at random for the complexes, intermediates and saddles, with protons passing directly or by way of the other molecules. It kept only paths on which the named etchant breaks the named bond, though a water may bind the centre too, and which leave the cluster's other bonds whole. So an attack by another of the molecules, on another bond or on a capping group may be faster. Most of that search ran on a quicker network that we taught to copy the potential, which then refined the lowest. All structures are closed shells, so no path by way of radicals, or of the solid's own electrons and holes, was searched.", "structures_and_vibrations": "B3LYP-D4 in PySCF, in a C-PCM continuum of water with SMD's radii (but at least 2 Å for metals), then converged the lowest candidates, followed each saddle downhill to both its ends by relaxations in short steps, and gave the vibrations, by differences of its forces. Its basis is def2-SVP on H to F, and def2-TZVP on heavier atoms without the main groups' f functions, with diffuse functions on N, chalcogens and halogens. Every structure, vibration and energy here is from DFT or beyond. ", "energies": "Final energies are single points by PySCF, in the def2-TZVPD basis with density fitting, in SMD's continuum of water at 25 °C, with SMD18's radii for Br and I and at least 2 Å for each metal. Elements past Kr have def2's scalar-relativistic core potentials, and there is no other relativity, no spin–orbit coupling and no counterpoise correction. The second continuum is C-PCM, with 1.2 times the van der Waals radii (1.32 Å for H, and at least 2.4 Å for metals) and no surface tensions. The values in a vacuum are on the same structures. There most ions with two or more negative charges don't bind their last electrons, which only the basis holds in. CCSD(T) is a composite estimate of its basis limit in a vacuum, with ωB97M-V's solvation energy added: Hartree–Fock in quadruple zeta, MP2's correlation extrapolated from triple and quadruple zeta (both by PySCF), and Psi4's DLPNO-CCSD(T) less its local MP2 in triple zeta, with its normal cut-offs, but for a tight one on pairs and looser ones on triples. The bases are jun-cc-pV(n+d)Z for H, B to F and Al to Cl, cc-pwCVnZ for the d block, and aug-cc-pwCVnZ less its highest diffuse shell for the heavier p block, with core potentials from Cu on. The d block's outer cores and the heavier p block's d shells are correlated, and other cores are frozen. On 14 small reactions of ours, the local approximation was 0.014 eV (0.6% of their mean size) from canonical CCSD(T) on average, and at most 0.04 eV (3%), and bound every complex a little too weakly. ωB97M-V was repeated in def2-QZVPPD, as a check of the basis. Psi4 repeated ωB97M-V as a second code, with PCMSolver's IEF-PCM on the same spheres, in the median of five tilings. It began from PySCF's orbitals in a small basis, and took from PySCF SMD's surface tensions and any core potentials' integrals.", "charges_and_bond_orders": "Charges, Wiberg's bond orders (both in intrinsic atomic orbitals) and frontier levels are ωB97M-V's in SMD. Atoms are numbered by their lines in that point's own structure, and angles are in degrees.", "free_energies": "A free energy adds to each method's energy the zero-point and thermal terms of a rigid rotor and harmonic oscillator, with Grimme's free-rotor entropy for soft modes, at 1 mol/L. Each state is the lowest arrangement that was found for it, with no symmetry number or entropy of conformers, so values are for one bond. Changes of conformer and of hydrogen bonds, the moves of protons away from an intermediate's centre or within the reactants' and products' complexes, and a metal's uptake of water are all taken to be fast.", "barriers_and_rates": "The barrier is the largest rise in free energy along the path, from the separate reactants, their complex, or any intermediate that is reached before that rise's top. B3LYP-D4, with estimated thermal terms, judges which minima off the path are so reached. But where such a minimum seemed deep enough to raise the barrier, and its way in lay within about 30 kJ/mol of that top, ωB97M-V at 25 °C settles it for all methods. Every method's barrier is along the path that is lowest by ωB97M-V, which needn't be its own lowest. Rates are Eyring's, with no tunnelling or recrossing. The continuum is that of pure water at 25 °C at every temperature, which is a rough stand-in for a hot or concentrated bath, and its own entropy is counted in the energy. Bringing molecules together costs a gas's entropy here, so a barrier from the separate reactants probably grows too fast with temperature, by roughly 15 kJ/mol in 100 K, and these rates give no reliable activation energy."}, "known_errors": "These calculations missed their check against measurements, in every method. On 31 measured rates of molecules in water, ωB97M-V's barriers are 13 kJ/mol (17%) off on average, which is over a hundredfold in rate. It orders 49 of 53 clearly different pairs of molecules' rates rightly, but its differences are about as far off as the measured ones are large. Against 19 etch rates of Si, Ge and their compounds, each taken as one site's barrier, it's 27 kJ/mol (30%) off, and orders only 16 of 21 clear pairs rightly, so it doesn't predict selectivities. Its 22 activation energies are 30 kJ/mol (51%) too low on average. No molecule tested an oxidation, fluoride's attack on Si, or any bond of Si or Ge but Si–O, and nothing tested HfO₂, ZrO₂, a low-k film or any III–V compound but AlN. In our own tests, three new searches in place of the one, with an earlier and less thorough way of following them up, moved 102 barriers by 4 kJ/mol (6%) on average, 13 of them by over 10, and by at most 26. Converging and vibrating the structures again in a triple-zeta basis on every atom moved 21 smaller cases' barriers by 1.2 kJ/mol (1.4%) on average, and by at most 4. The forces leave out the grid's response. Adding it, on a finer grid, moved 34 structures' free energies by 0.3 kJ/mol on average (0.4% of a typical barrier), and by at most 3.", "separate_reactants": {"about": "The zero of every level is the cluster alone at 1 mol/L, and the etchant together with its waters at 1 mol/L, each in the continuum. The etchant's waters are arranged as in a further search, for forms with fewer hydrogen bonds, whose softer vibrations lower the free energy. ", "cluster": {"centre": "Si2", "centre's_charge": 0.96, "centre's_neighbours": [{"atoms": "Si2–B1", "group": "BH₃, which leaves", "length_ang": 1.992, "bond_order": 1.02, "charge": -0.78}, {"atoms": "Si2–O3", "group": "OH", "length_ang": 1.71, "bond_order": 0.7, "charge": -0.94, "hydrogen_bonds_accepted": 0, "angle_from_the_leaving_atom": 115}, {"atoms": "Si2–H7", "group": "H", "length_ang": 1.504, "bond_order": 0.9, "charge": -0.21, "angle_from_the_leaving_atom": 117}, {"atoms": "Si2–H8", "group": "H", "length_ang": 1.509, "bond_order": 0.88, "charge": -0.23, "angle_from_the_leaving_atom": 115}], "highest_filled_eV": -8.628, "lowest_empty_eV": 1.025}, "etchant_with_its_waters": {"molecules": "HF₂⁻ + 3 H₂O", "highest_filled_eV": -11.33, "imaginary_modes_counted_as_real_per_cm": ["52i"]}}, "mechanism": "direct: no adduct of the new group was found to lie on the path", "lowest_path_found": [{"point": "the reactants' complex", "molecules": "BSiH₆O⁻ + HF₂⁻ + 3 H₂O", "free_energy_at_25_C_kJ_per_mol": {"ωB97M-V": 34.8, "PBE0-D3(BJ)": 30.1, "r²SCAN-D4": 26.4, "LC-ωPBE-D3(BJ)": 38.5, "CCSD(T)": 38.6, "ωB97M-V in C-PCM": 31.6}, "energy_without_thermal_terms_by_ωB97M-V_kJ_per_mol": -37.0, "centre": "Si2", "centre's_charge": 0.94, "centre's_neighbours": [{"atoms": "Si2–B3", "group": "BH₃, which leaves", "length_ang": 1.998, "bond_order": 1.02, "charge": -0.77}, {"atoms": "Si2–O1", "group": "OH", "length_ang": 1.706, "bond_order": 0.7, "charge": -0.91, "hydrogen_bonds_accepted": 1, "angle_from_the_leaving_atom": 114}, {"atoms": "Si2–H10", "group": "H", "length_ang": 1.507, "bond_order": 0.89, "charge": -0.21, "angle_from_the_leaving_atom": 115}, {"atoms": "Si2–H11", "group": "H", "length_ang": 1.503, "bond_order": 0.9, "charge": -0.21, "angle_from_the_leaving_atom": 117}]}, {"point": "saddle 1", "what": "Between the two ends of its descents, H20 moves from O8 to B3.", "unstable_mode_per_cm": "284i", "that_mode_mostly_changes": ["O8–H20", "B3–H20"], "free_energy_at_25_C_kJ_per_mol": {"ωB97M-V": 126.8, "PBE0-D3(BJ)": 114.3, "r²SCAN-D4": 102.0, "LC-ωPBE-D3(BJ)": 123.5, "CCSD(T)": 134.6, "ωB97M-V in C-PCM": 127.2}, "energy_without_thermal_terms_by_ωB97M-V_kJ_per_mol": 54.0, "centre": "Si2", "centre's_charge": 1.01, "centre's_neighbours": [{"atoms": "Si2–B3", "group": "BH₃, which leaves", "length_ang": 2.004, "bond_order": 0.94, "charge": -0.6}, {"atoms": "Si2–O1", "group": "OH", "length_ang": 1.666, "bond_order": 0.76, "charge": -0.96, "hydrogen_bonds_accepted": 0, "angle_from_the_leaving_atom": 119}, {"atoms": "Si2–H10", "group": "H", "length_ang": 1.494, "bond_order": 0.91, "charge": -0.18, "angle_from_the_leaving_atom": 107}, {"atoms": "Si2–H11", "group": "H", "length_ang": 1.502, "bond_order": 0.87, "charge": -0.22, "angle_from_the_leaving_atom": 113}], "other_changing_bonds": [{"atoms": "B3–H20", "length_ang": 1.526, "bond_order": 0.33}, {"atoms": "O8–H20", "length_ang": 1.548, "bond_order": 0.18}], "other_imaginary_modes_counted_as_real_per_cm": ["12i"]}, {"point": "intermediate 1", "what": "an intermediate with the bond whole", "molecules": "BSiH₇O + 2 F⁻ + 3 H₂O", "free_energy_at_25_C_kJ_per_mol": {"ωB97M-V": 62.0, "PBE0-D3(BJ)": 63.5, "r²SCAN-D4": 47.5, "LC-ωPBE-D3(BJ)": 65.9, "CCSD(T)": 67.9, "ωB97M-V in C-PCM": 63.4}, "energy_without_thermal_terms_by_ωB97M-V_kJ_per_mol": -17.1, "centre": "Si2", "centre's_charge": 1.24, "centre's_neighbours": [{"atoms": "Si2–B3", "group": "BH₄, which leaves", "length_ang": 2.238, "bond_order": 0.35, "charge": -0.35}, {"atoms": "Si2–O1", "group": "OH", "length_ang": 1.635, "bond_order": 0.8, "charge": -0.93, "hydrogen_bonds_accepted": 1, "angle_from_the_leaving_atom": 126}, {"atoms": "Si2–H10", "group": "H", "length_ang": 1.474, "bond_order": 0.89, "charge": -0.17, "angle_from_the_leaving_atom": 99}, {"atoms": "Si2–H11", "group": "H", "length_ang": 1.47, "bond_order": 0.91, "charge": -0.16, "angle_from_the_leaving_atom": 99}]}, {"point": "saddle 2", "what": "Between the two ends of its descents, Si2–F5 forms and Si2–B3 breaks.", "unstable_mode_per_cm": "42i", "that_mode_mostly_changes": ["Si2–F5"], "free_energy_at_25_C_kJ_per_mol": {"ωB97M-V": 67.1, "PBE0-D3(BJ)": 72.4, "r²SCAN-D4": 56.8, "LC-ωPBE-D3(BJ)": 72.3, "CCSD(T)": 74.1, "ωB97M-V in C-PCM": 67.3}, "energy_without_thermal_terms_by_ωB97M-V_kJ_per_mol": -4.0, "centre": "Si2", "centre's_charge": 1.24, "centre's_neighbours": [{"atoms": "Si2–B3", "group": "BH₄, which leaves", "length_ang": 2.349, "bond_order": 0.29, "charge": -0.33}, {"atoms": "Si2–O1", "group": "OH", "length_ang": 1.625, "bond_order": 0.84, "charge": -0.95, "hydrogen_bonds_accepted": 1, "angle_from_the_leaving_atom": 125}, {"atoms": "Si2–F5", "group": "F", "length_ang": 2.932, "bond_order": 0.06, "charge": -0.69, "hydrogen_bonds_accepted": 3, "angle_from_the_leaving_atom": 149}, {"atoms": "Si2–H10", "group": "H", "length_ang": 1.466, "bond_order": 0.9, "charge": -0.16, "angle_from_the_leaving_atom": 93}, {"atoms": "Si2–H11", "group": "H", "length_ang": 1.467, "bond_order": 0.89, "charge": -0.17, "angle_from_the_leaving_atom": 94}]}, {"point": "the products' complex", "molecules": "SiH₃OF₂⁻ + BH₄⁻ + 3 H₂O", "free_energy_at_25_C_kJ_per_mol": {"ωB97M-V": -87.1, "PBE0-D3(BJ)": -67.7, "r²SCAN-D4": -86.6, "LC-ωPBE-D3(BJ)": -67.9, "CCSD(T)": -82.4, "ωB97M-V in C-PCM": -88.8}, "energy_without_thermal_terms_by_ωB97M-V_kJ_per_mol": -166.5, "centre": "Si2", "centre's_charge": 1.44, "centre's_neighbours": [{"atoms": "Si2–B3", "group": "BH₄, which leaves", "length_ang": 5.016, "bond_order": 0, "charge": -0.56}, {"atoms": "Si2–O1", "group": "OH", "length_ang": 1.69, "bond_order": 0.68, "charge": -0.89, "hydrogen_bonds_accepted": 1}, {"atoms": "Si2–F4", "group": "F", "length_ang": 1.796, "bond_order": 0.41, "charge": -0.66, "hydrogen_bonds_accepted": 1}, {"atoms": "Si2–F5", "group": "F", "length_ang": 1.731, "bond_order": 0.46, "charge": -0.68, "hydrogen_bonds_accepted": 0}, {"atoms": "Si2–H10", "group": "H", "length_ang": 1.485, "bond_order": 0.84, "charge": -0.26}, {"atoms": "Si2–H11", "group": "H", "length_ang": 1.485, "bond_order": 0.85, "charge": -0.25}]}], "barrier": {"at_25_C_kJ_per_mol": {"ωB97M-V": 126.8, "PBE0-D3(BJ)": 114.3, "r²SCAN-D4": 102.0, "LC-ωPBE-D3(BJ)": 123.5, "CCSD(T)": 134.6, "ωB97M-V in C-PCM": 127.2}, "range_over_the_methods_kJ_per_mol": 32.6, "that_range_as_percent_of_ωB97M-V's_barrier": 26, "by_ωB97M-V_it_runs": "from the separate reactants to saddle 1", "its_parts_by_ωB97M-V_kJ_per_mol": {"energy_in_a_vacuum": 296.9, "the_continuum": -242.9, "zero_point_energy": 14.0, "thermal_enthalpy": -8.3, "minus_T_times_entropy": 67.1}, "the_same_rise_by_the_structures'_B3LYP-D4_kJ_per_mol": 110.0, "the_same_rise_in_repeats_kJ_per_mol": {"ωB97M-V/def2-QZVPPD": 130.9, "ωB97M-V by Psi4": 127.1}}, "rates": [{"celsius": 25, "barrier_by_ωB97M-V_kJ_per_mol": 126.8, "log10_of_the_rate_per_second_with_1_mol_per_L_of_etchant": {"ωB97M-V": -9.4, "PBE0-D3(BJ)": -7.2, "r²SCAN-D4": -5.1, "LC-ωPBE-D3(BJ)": -8.8, "CCSD(T)": -10.8, "ωB97M-V in C-PCM": -9.5}, "log10_of_the_dilute_rate_constant_from_the_separate_reactants_by_ωB97M-V_L_per_mol_s": -9.4}, {"celsius": 80, "barrier_by_ωB97M-V_kJ_per_mol": 138.6, "log10_of_the_rate_per_second_with_1_mol_per_L_of_etchant": {"ωB97M-V": -7.6, "PBE0-D3(BJ)": -5.8, "r²SCAN-D4": -4.0, "LC-ωPBE-D3(BJ)": -7.1, "CCSD(T)": -8.8, "ωB97M-V in C-PCM": -7.7}}], "net_reaction": {"about": "That bond's reaction with the neutral reagent, between separate molecules in the continuum with no explicit water, each at 1 mol/L but for water, which is pure. Against eight measured equilibria, ωB97M-V's net reactions are 28 kJ/mol (109%) too favourable for the four in which HF replaces a borate's OH, and 6 (47%) off on average for the rest. Against the NBS tables (Wagman et al., J. Phys. Chem. Ref. Data 11, Suppl. 2, 1982), ωB97M-V in SMD hydrates a lone HF 14 kJ/mol (43%) too weakly, and a water 4 kJ/mol (16%) too strongly, which by itself makes the side with HF too high.", "smiles": "F + [BH3-][SiH2]O >> O[SiH2]F + [BH4-]", "free_energy_at_25_C_kJ_per_mol": {"ωB97M-V": -135.4, "PBE0-D3(BJ)": -119.8, "r²SCAN-D4": -135.1, "LC-ωPBE-D3(BJ)": -126.3, "CCSD(T)": -134.0, "ωB97M-V in C-PCM": -132.2}, "energy_without_thermal_terms_by_ωB97M-V_kJ_per_mol": -133.1}, "starts_in_the_search": 8579, "doubts": ["With a charge of -2, the continuum's errors are likely to be much larger than usual."], "series": ["SiH₂(OH) bound to a dopant, in which what changes is the group that leaves", "SiH₂(OH)–BH₃⁻ with each etchant"], "structures_ang": {"the separate cluster": ["B 1.036 -0.661 -0.185", "Si -0.645 0.398 -0.329", "O -1.423 0.702 1.164", "H 1.518 -0.784 -1.320", "H 0.787 -1.776 0.290", "H 1.832 -0.053 0.545", "H -1.763 -0.203 -1.136", "H -0.500 1.759 -0.964", "H -0.841 0.617 1.934"], "the reactants' complex": ["O 1.109 -1.421 -0.480", "Si 0.484 -0.740 -1.914", "B 0.395 1.256 -1.888", "F 0.211 1.046 2.869", "F -1.621 -0.263 2.446", "O 2.066 0.766 0.929", "O -2.571 0.568 0.045", "O -0.685 -2.565 1.296", "H -1.051 -1.769 1.738", "H 1.338 -1.314 -3.016", "H -0.813 -1.476 -2.103", "H -0.013 1.656 -2.985", "H 1.533 1.704 -1.682", "H -0.355 1.662 -0.991", "H -0.664 0.422 2.676", "H 1.518 -0.738 0.103", "H 1.791 1.331 0.184", "H -2.239 0.265 0.919", "H -1.775 0.896 -0.414", "H 1.389 0.915 1.628", "H -0.048 -2.198 0.640"], "saddle 1": ["O 0.693 2.397 -0.121", "Si -0.409 1.561 -1.050", "B -2.129 0.965 -0.211", "F 0.833 -2.542 0.512", "F 1.788 1.084 1.769", "O -0.366 -2.380 -1.773", "O 2.954 -0.925 0.435", "O -0.254 -0.508 1.664", "H 1.138 1.903 0.634", "H -0.755 2.524 -2.139", "H 0.313 0.440 -1.741", "H -2.682 1.842 0.429", "H -2.786 0.506 -1.131", "H -2.273 -0.078 0.543", "H 0.136 -1.324 1.231", "H 0.103 -2.454 -0.893", "H -0.258 -1.448 -2.016", "H 2.205 -1.571 0.431", "H 2.588 -0.150 0.926", "H -1.359 0.042 0.730", "H 0.519 0.116 1.771"], "intermediate 1": ["O 0.081 0.950 1.250", "Si -0.147 2.194 0.213", "B -0.667 2.013 -1.956", "F 2.062 -0.466 0.980", "F -0.684 -3.052 0.027", "O -1.980 -1.044 1.088", "O 1.034 -1.530 -1.290", "O 1.151 -2.814 1.929", "H 0.218 1.819 -2.759", "H 1.091 2.983 0.079", "H -1.347 2.900 0.683", "H -0.611 3.154 -1.503", "H -0.371 1.159 -1.039", "H -1.805 1.705 -2.238", "H 0.449 -2.974 1.247", "H -1.286 -0.363 1.196", "H 0.934 0.361 1.157", "H -1.506 -1.816 0.674", "H 0.363 -2.122 -0.861", "H 1.481 -1.107 -0.522", "H 1.541 -1.953 1.646"], "saddle 2": ["O 0.645 0.848 1.308", "Si 0.295 0.770 -0.277", "B 0.402 2.588 -1.761", "F -1.162 0.835 2.901", "F -0.252 -2.074 0.181", "O -2.161 -1.425 1.895", "O -0.488 -2.331 -2.373", "O 1.754 -1.765 1.815", "H 0.571 2.359 -0.496", "H 1.329 0.015 -0.990", "H -1.123 0.504 -0.540", "H -0.494 3.409 -1.728", "H 1.509 2.974 -2.082", "H 0.075 1.559 -2.334", "H -0.148 0.869 2.018", "H 1.019 -1.999 1.187", "H -1.462 -1.677 1.240", "H -1.827 -0.587 2.300", "H -0.378 -2.226 -1.384", "H 0.259 -1.849 -2.757", "H 1.637 -0.798 1.879"], "the products' complex": ["O 1.009 1.369 -0.405", "Si 1.008 2.154 1.092", "B -1.377 -0.951 -2.043", "F -0.781 2.029 1.177", "F 2.734 2.277 1.026", "O -1.754 -0.503 1.274", "O 0.594 -1.988 1.764", "O 1.752 -1.276 -0.714", "H 0.127 1.122 -0.740", "H 1.085 1.339 2.331", "H 0.867 3.632 1.122", "H -1.823 -1.656 -1.124", "H -1.171 0.201 -1.634", "H -0.317 -1.449 -2.455", "H 1.057 -1.802 0.917", "H -1.449 0.431 1.265", "H -1.786 -0.755 0.328", "H -2.200 -0.920 -2.968", "H -0.242 -1.478 1.679", "H 1.654 -0.306 -0.570", "H 1.010 -1.470 -1.321"]}, "run_times": ["search by a learned potential (OrbMol-v2) plus a model of solvation, 2 runs (12 to 21 atoms): 333 to 1,102 s each on 16 vCPUs (AMD EPYC).", "convergence of saddles, with the descents to their ends, by B3LYP-D4 in C-PCM water, in PySCF, 2 runs (21 atoms): 417 to 714 s each on 8 vCPUs (AMD EPYC).", "relaxation of the lowest candidates by B3LYP-D4 in C-PCM water, in PySCF, 3 runs (21 atoms): 191 to 645 s each on 8 vCPUs (AMD EPYC, Intel Xeon).", "vibrations by B3LYP-D4 in C-PCM water, in PySCF, 5 runs (21 atoms): 245 to 466 s each on 16 vCPUs (AMD EPYC).", "search by a learned potential (OrbMol-v2) plus a model of solvation, 4 runs (2 to 9 atoms): 11 to 99 s each on 4 vCPUs (AMD EPYC, Intel Xeon).", "relaxation of the lowest candidates by B3LYP-D4 in C-PCM water, in PySCF, 5 runs (2 to 12 atoms): 12 to 105 s each on 4 vCPUs (AMD EPYC, Intel Xeon).", "vibrations by B3LYP-D4 in C-PCM water, in PySCF, 5 runs (2 to 12 atoms): 7 to 189 s each on 4 vCPUs (AMD EPYC).", "def2-TZVPD single points in PySCF, in four functionals in SMD water, and in ωB97M-V also in C-PCM and a vacuum, 10 runs (2 to 21 atoms): 11 to 461 s each on 4 vCPUs (AMD EPYC, Intel Xeon).", "ωB97M-V/def2-QZVPPD single point in SMD water, in PySCF, 5 runs (21 atoms): 141 to 182 s each on 8 vCPUs (AMD EPYC, Intel Xeon).", "ωB97M-V/def2-QZVPPD single point in SMD water, in PySCF, 2 runs (9 to 12 atoms): 36 to 67 s each on 4 vCPUs (AMD EPYC)."]}